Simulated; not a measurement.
{"formula": "MgAgAl3", "space_group": "P2_1/m", "property": "orbital make-up of the electronic states", "method": {"name": "r²SCAN, with Löwdin's projections of the states", "program": "our DFT code", "known_error": "In our tests on 61 crystals, our DFT code and VASP agreed within 0.05 eV on a centre and 1 point on a share nine times in ten, but another choice of orbitals often changes a share by 10 to 60% of itself, and typically moves a centre by 0.1 eV, or by 0.3 for an early metal's d and 0.7 for a metal's p."}, "notes": ["Our DFT code projects the states on free atoms' orbitals, made orthogonal by Löwdin's method, and our own script averages over energy, so counts and shares are approximate.", "A shell's centre is the mean energy of the middle 80% of its filled states, over all its element's atoms, and its marks are the means around their 10% and 90% points. Its count includes its share of the bonds, so a formally empty shell has one too.", "Energies are from the Fermi level, and states are counted down to −12 eV, or −17 for Al 3p. A shell may have gaps between its marks, so its centre is a mean and needn't be a level. Weight in a distant band can pull a mark far out, and the centre too.", "Densities of states are of both spins, and are converged to about 5%, except beside narrow peaks and in dips. Those at the Fermi level are averaged over about 0.1 eV, so beside a steep edge they take in its tail."], "caution": "Some of these results are doubtful; see the notes after them.", "structure": {"cell": {"a": 5.118, "b": 5.361, "c": 6.989, "beta": 110.48}, "sites": [["Mg", "2e", 0.2151, 0.25, 0.1525], ["Ag", "2e", 0.6231, 0.25, 0.9608], ["Al", "2e", 0.6727, 0.25, 0.5999], ["Al", "4f", 0.1967, 0.0031, 0.6879]], "relaxed_in": "r²SCAN", "starting_structure": "a calculated one from the Alexandria database"}, "values": {"filled_shells": {"Ag 4d": {"electrons_per_atom": 9.7, "centre_eV": -6.32, "lower_mark_eV": -7.1, "upper_mark_eV": -5.2}, "Al 3p": {"electrons_per_atom": 2.4, "centre_eV": -3.95, "lower_mark_eV": -8.0, "upper_mark_eV": -0.9}}, "states_at_the_fermi_level_per_eV_per_atom": 0.28, "mean_states_per_eV_per_atom_in_ranges_from_the_fermi_level": {"−1.5 to 0 eV": 0.3, "−0.3 to 0 eV": 0.26, "0 to 0.3 eV": 0.32, "0 to 1.5 eV": 0.36}, "shares_at_the_fermi_level_percent": {"Al 3p": 55, "Ag 4d": 3, "the rest": 42}, "states_at_the_fermi_level_per_eV_per_atom_of_its_element": {"Ag 4d": 0.041, "Al 3p": 0.26}}, "ground_state": {"method": "r²SCAN", "program": "our DFT code", "energy_above_hull_meV_per_atom": 78, "magnetic_order": "none"}, "notes_on_the_results": {"notes": ["Within 1.5 eV of the Fermi level the density of states, per eV and atom and averaged over about 0.1 eV, is highest (0.41) at the upper end of that range. Within 1.5 eV of the Fermi level it is lowest (0.25) at −0.15 eV.", "The rest of the states lies in shells that aren't named, such as most elements' outer s, or in no orbital, as between the atoms. At the Fermi level it is so large that the named shells are a poor description. Most metals' empty p shells aren't projected on, so their neighbours' counts and shares take in part of that weight."]}, "run_times": {"this_property": ["Our DFT code, r²SCAN single point with density of states (10 atoms, 336 k-points, 1,680-point k-mesh for the density of states): 22 s on 16 vCPUs (AMD EPYC)."]}}